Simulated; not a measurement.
{"title": "Selective deposition: the packing of a layer of EtOH [ethanol] on amorphous WO₃ with 4.1 OH per nm² (a model of tungsten's native oxide)", "series": [{"series": "Selective deposition: a layer of EtOH [ethanol] on each surface", "what_changes": "the surface"}, {"series": "Selective deposition: a layer of each inhibitor on amorphous WO₃ with 4.1 OH per nm² (a model of tungsten's native oxide)", "what_changes": "the inhibitor"}], "layer": "a layer of C₂H₅O from EtOH, held by O–W bonds, in place of some of the face's OH", "equation": "EtOH + OH* → C₂H₅O* + H₂O", "notation": "A star marks what is bound to the surface.", "method": {"slab": "The slab is a free film of fixed area, which a learned potential quenched from the melt, gave three split water molecules on top, and annealed. r²SCAN+rVV10 then relaxed it, and found no lower form in three anneals of 2 ps from 700 K. Its lower part is held, and its back is bare. For this record DFT relaxed all but the 41 held atoms of the slab's 105 (W₂₄H₆O₇₅), in a periodic cell of 13.00 by 13.00 Å at 120° (1.46 nm²) that is 30 Å high.", "dft": "Plane-wave PAW DFT, with a cutoff of 540 eV (around which the plane waves fade out), the Γ point alone, Gaussian smearing of 0.01 eV and a dipole correction. Each gas is one molecule in a box, at the same cutoff. Structures were converged on r²SCAN+rVV10's own forces, nearly always to 0.04 eV/Å, and to 0.1 unless a doubt says otherwise, by our optimiser, in which a learned potential only chooses the next point. Each energy is then a single point with a search for lower electronic states, magnetic ones included. The values in HSE06-D3(BJ), optB88-vdW, rev-vdW-DF2 and ωB97M-V are such single points on r²SCAN+rVV10's structures, and not those methods' own minima or saddles.", "form": "Its form is the product of a first reaction on the clean face: condensation of its O–H with the face's O–H group. Our rule on r²SCAN+rVV10's rates picked it as the likeliest to last, of the forms that were calculated.", "search": "Molecules were added one at a time, from 477 starts in all, which the potential PET-MAD (PET-MAD-S 1.6, learned from r²SCAN without spin), with D3(BJ) added, relaxed and ranked. In that search each took the lowest site that was left, and the earlier ones kept theirs, though DFT may have preferred other sites at each coverage. The best were also annealed from 450 K with a second learned potential. At each listed coverage DFT took a few steps from the best few of each search, and relaxed the lowest. A lower packing may exist."}, "known_errors": ["This method's transition states missed our check against measurements: r²SCAN+rVV10 put 18 of 19, mostly of small molecules on silicon and metals, lower against the gas than experiments do, and was off by 0.38 eV on average (76% of their mean size, or 3.7 decades in a rate at 250 °C), and rev-vdW-DF2 by 0.30 eV (59%). A second check judged r²SCAN+rVV10's mean errors by pass marks that we fixed beforehand. Its measurements are mostly of small molecules, and its desorptions mostly of weakly bound ones, near 200 K. The 55 free-energy barriers to desorption from metals were 22% off, mostly too high, which passes, but is no better than guessing one value for all (rev-vdW-DF2 was 30% off, mostly too low, and misses). Without Au and Ag r²SCAN+rVV10's error is 32%, which would miss. The 31 on bare oxides and graphite were 18% off, which passes (rev-vdW-DF2 was 29% off, and misses). The 20 prefactors of desorption were 1.5 decades off, mostly too high, which only just passes, but is no better than guessing one value for all. The 16 free-energy barriers to a first reaction on metals were 26% off, mostly too low, which misses (rev-vdW-DF2 was 26% off, mostly too low, and misses). The 14 free-energy barriers to a layer's decomposition on metals were 51% off, mostly too high, which misses, and is no better than guessing one value for all (rev-vdW-DF2 was 50% off, and misses). The worst was four times too high, in a perfect layer that left its fragments no free site, and 3 more layers gave no value. The 10 chances that a precursor reacts at a collision were 4.2 decades off, too high in 8, which misses, and is no better than guessing one value for all (rev-vdW-DF2 was 4.0 decades off, too high in 8, and misses). About half of those references are our estimates from the dose that saturates a face, whereas the calculation is for its best site. The 12 chances that H₂ or CH₄ reacts at a collision with a metal were 1.6 decades off, too high in 12, which passes (rev-vdW-DF2 was 1.0 decades off, too high in 10, and passes). The 43 full layers' densities were 27% off, which misses. On metals the outcome was right for 42 of 43 molecules that react on heating, and 18 of 27 that leave whole, which misses. Another 5 of its slowest cases hadn't ended. No rate was checked for a precursor of Mo, Ru or Hf, on a native oxide, or for any precursor on a layer.", "Of 30 random early layers that were searched again, twice as hard and from another seed, 28 (nine on conductors) were compared in r²SCAN+rVV10, as the other two had since been given another form. The full layer's count changed in 10 (36%), by one molecule in seven and by two in three, so its density is rough. At the same coverage the mean energy of adding moved by 0.05 eV on average (4% of its mean size), either way. The first molecule's moved by over 0.1 eV in five, and by 0.69 eV (32%) at most.", "This is one patch of 1.5 nm² of one glass, whose sites differ from each other and from other patches'. All of its W is W(VI), where a real native oxide has lower oxides and the metal beneath it, which can take or give electrons.", "Every molecule takes one form, that of the first on the clean face, and counts only if it lies about as close to the face as that. Later reactions, such as further bonds to the face or cross-links, are left out, as are the barriers to adding each molecule. The cell holds a whole number of molecules, so the density comes in steps of 0.68 per nm². A real layer has disorder and gaps that so small a cell can't show.", "Energies are electronic ones, extrapolated to no smearing, with no zero-point, thermal or entropy terms and no spin–orbit coupling. They hold for this slab and coverage, and the slab's size wasn't varied for this case.", "These are calculated steps on ideal slabs, and no forecast of whether or where a film grows, even where the methods agree. A rule that we built on such steps called 22 of 50 published cases of selective deposition rightly (44%), where always saying “no selectivity” gets 25."], "doubts": ["Some of these results are doubtful; see the notes after them."], "coverages": {"about": "An energy of adding is the equation's, for each molecule that was added since the row before, and is negative where that is favourable. Heights are those of each molecule's top atom above the clean face's four highest heavy atoms. The hidden share and the widest opening (a circle's diameter) are of the molecules' van der Waals spheres, seen from straight above. The spacing is the mean distance to the nearest molecule's foot. Charges are Bader's, for each molecule's largest fragment. All but the energies are r²SCAN+rVV10's.", "in_order": [{"molecules": 0, "per_nm2": 0.0, "protons_on_the_face": {"O–H": 6}, "dipole_e_Å": 0.36, "levels_from_the_vacuum_eV": {"highest_filled": -8.19, "lowest_empty": -5.36}}, {"molecules": 1, "per_nm2": 0.7, "energy_of_adding_eV": {"r²SCAN+rVV10": -0.39, "rev-vdW-DF2": -0.37, "optB88-vdW": -0.46, "HSE06-D3(BJ)": -0.38, "ωB97M-V": -0.39}, "bonds_to_the_face": {"O–W": {"for_each_molecule": 1.0, "mean_Å": 1.89}}, "hydrogen_bonds": {"the face's O–H to its O": {"for_each_molecule": 1.0, "mean_Å": 1.8}}, "heights_Å": [1.3], "spacing_Å": 13.0, "hidden_share": 0.13, "widest_opening_Å": 9.9, "charge_e": -0.46, "protons_on_the_face": {"O–H": 5}, "dipole_e_Å": 0.53, "levels_from_the_vacuum_eV": {"highest_filled": -7.95, "lowest_empty": -5.15}}, {"molecules": 2, "per_nm2": 1.4, "bonds_to_the_face": {"O–W": {"for_each_molecule": 1.0, "mean_Å": 1.87}}, "hydrogen_bonds": {"the face's O–H to its O": {"for_each_molecule": 0.5, "mean_Å": 1.8}}, "heights_Å": [1.3, 2.0], "spacing_Å": 3.7, "hidden_share": 0.26, "widest_opening_Å": 8.4, "charge_e": -0.43, "protons_on_the_face": {"O–H": 4}, "dipole_e_Å": 0.78, "levels_from_the_vacuum_eV": {"highest_filled": -7.64, "lowest_empty": -4.85}}, {"molecules": 3, "per_nm2": 2.0, "bonds_to_the_face": {"O–W": {"for_each_molecule": 1.0, "mean_Å": 1.86}}, "hydrogen_bonds": {"the face's O–H to its O": {"for_each_molecule": 0.3, "mean_Å": 1.79}}, "heights_Å": [1.3, 2.0, 2.4], "spacing_Å": 4.6, "hidden_share": 0.38, "widest_opening_Å": 6.8, "charge_e": -0.42, "protons_on_the_face": {"O–H": 3}, "dipole_e_Å": 1.07, "levels_from_the_vacuum_eV": {"highest_filled": -7.27, "lowest_empty": -4.48}}, {"molecules": 4, "per_nm2": 2.7, "bonds_to_the_face": {"O–W": {"for_each_molecule": 1.0, "mean_Å": 1.87}}, "hydrogen_bonds": {"the face's O–H to its O": {"for_each_molecule": 0.5, "mean_Å": 1.82}}, "heights_Å": [1.3, 1.3, 2.3, 3.0], "spacing_Å": 3.5, "hidden_share": 0.48, "widest_opening_Å": 6.2, "charge_e": -0.44, "protons_on_the_face": {"O–H": 2}, "dipole_e_Å": 1.2, "levels_from_the_vacuum_eV": {"highest_filled": -7.13, "lowest_empty": -4.35}}, {"molecules": 5, "per_nm2": 3.4, "is": "the full layer", "bonds_to_the_face": {"O–W": {"for_each_molecule": 1.0, "mean_Å": 1.87}}, "hydrogen_bonds": {"the face's O–H to its O": {"for_each_molecule": 0.2, "mean_Å": 1.89}}, "heights_Å": [1.3, 1.3, 2.3, 2.3, 2.8], "spacing_Å": 3.2, "hidden_share": 0.58, "widest_opening_Å": 5.7, "charge_e": -0.44, "protons_on_the_face": {"O–H": 1}, "dipole_e_Å": 1.41, "levels_from_the_vacuum_eV": {"highest_filled": -6.83, "lowest_empty": -4.09}}, {"molecules": 6, "per_nm2": 4.1, "is": "one more than the full layer", "bonds_to_the_face": {"O–W": {"for_each_molecule": 1.2, "mean_Å": 1.93}}, "heights_Å": [1.2, 1.6, 2.1, 2.1, 2.5, 2.8], "spacing_Å": 3.1, "hidden_share": 0.68, "widest_opening_Å": 4.6, "charge_e": -0.47, "dipole_e_Å": 1.5, "levels_from_the_vacuum_eV": {"highest_filled": -6.73, "lowest_empty": -3.98}}]}, "full_layer": {"criterion": "By our own criterion the layer is full once further molecules would each gain over 0.5 eV less than the first, on average. That is the least limit that we use.", "molecules": 5, "per_nm2": 3.4, "count_by_each_method_among_the_listed_coverages": {"r²SCAN+rVV10": 5, "rev-vdW-DF2": 5, "optB88-vdW": 5, "HSE06-D3(BJ)": 5, "ωB97M-V": 5}}, "values": [{"quantity": "the energy of adding the first molecule", "eV": {"r²SCAN+rVV10": -0.39, "rev-vdW-DF2": -0.37, "optB88-vdW": -0.46, "HSE06-D3(BJ)": -0.38, "ωB97M-V": -0.39}, "agreement": "The slab's 5 methods with dispersion agree on the sign, and span 0.09 eV, or 23% of r²SCAN+rVV10's value."}, {"quantity": "the mean energy of adding a molecule, up to the full layer", "eV": {"r²SCAN+rVV10": -0.23, "rev-vdW-DF2": -0.21, "optB88-vdW": -0.3, "HSE06-D3(BJ)": -0.24, "ωB97M-V": -0.25}, "agreement": "The slab's 5 methods with dispersion agree on the sign, and span 0.09 eV, or 39% of r²SCAN+rVV10's value."}], "notes": ["HSE06-D3(BJ)'s values are less sure, since the program warned of the clean slab, the cell with 1 molecule, the cell with 2 molecules, the cell with 3 molecules, the cell with 4 molecules, the cell with 5 molecules, the cell with 6 molecules and the layer with a hole (dispersion reference change)."], "structure": {"about": "The full layer as r²SCAN+rVV10 relaxed it, in Å, without the hydrogens on carbon. The vacuum lies along +z.", "cell_in_the_plane": [[13.0, 0.0], [-6.5, 11.26]], "molecules": ["C 10.70 3.41 18.92; C 11.18 3.87 17.57; O 10.19 3.65 16.56", "C -0.58 7.40 17.32; C -1.37 7.56 16.04; O -0.53 7.30 14.90", "C 3.60 8.18 18.03; C 3.12 6.80 17.64; O 2.95 6.69 16.23", "C 8.33 6.04 18.11; C 7.50 4.79 17.90; O 7.21 4.60 16.52", "C 6.15 -0.26 17.37; C 7.28 0.74 17.22; O 6.98 1.67 16.20"], "atoms_of_the_face_that_they_are_bonded_to": "W -0.70 8.14 13.18; W 3.04 5.29 15.04; W 6.79 1.86 14.37; W 6.07 5.43 15.33; W 10.14 3.67 14.69"}, "notes_on_the_results": {"doubts": ["By r²SCAN+rVV10 this form wouldn't be taken up in 100 s at 100 Pa and then stay for a second, between 100 and 300 °C, so the layer may not form.", "The layer that we call full hides 58% of the face, not counting the face's own groups, and has an opening 5.7 Å wide. Molecules in another form might fill that.", "D3's coefficients for W switch near these structures, by a step of about 0.13 eV for each such atom, so HSE06-D3(BJ)'s values are less sure."]}, "run_times": ["search for a layer's packing with the learned potential PET-MAD and D3(BJ), 7 runs (113 to 161 atoms): 3 to 422 s each on 32 vCPUs (AMD EPYC, Intel Xeon).", "r²SCAN+rVV10 relaxation, with the learned potential PET-MAD choosing the steps, 3 runs (105 to 129 atoms): 28 to 81 s each on 16 vCPUs (AMD EPYC).", "r²SCAN+rVV10 single point, with a search for lower electronic states, 9 runs (105 to 141 atoms): 121 to 415 s each on 16 vCPUs (AMD EPYC, Intel Xeon).", "anneals by molecular dynamics, and relaxations with a learned potential, and not DFT, 6 runs (111 to 141 atoms): 93 to 192 s each on one shared H100.", "r²SCAN+rVV10 start of a relaxation, with the learned potential PET-MAD choosing the steps, 30 runs (111 to 141 atoms): 57 to 361 s each on 16 vCPUs (AMD EPYC, Intel Xeon).", "r²SCAN+rVV10 relaxation of a molecule in the DFT code, with the learned potential PET-MAD choosing the steps, 2 runs (3 to 9 atoms): 31 to 45 s each on 8 vCPUs (AMD EPYC, Intel Xeon).", "r²SCAN+rVV10 single point of a molecule in the DFT code, with a search for lower electronic states, 2 runs (3 to 9 atoms): 17 to 22 s each on 8 vCPUs (AMD EPYC, Intel Xeon).", "search for a layer's weakest molecule with the learned potential PET-MAD and D3(BJ) (145 atoms): 70 s on 16 vCPUs (AMD EPYC).", "rev-vdW-DF2 single point, with a search for lower electronic states, 7 runs (105 to 141 atoms): 46 to 133 s each on 16 vCPUs (AMD EPYC, Intel Xeon).", "optB88-vdW single point, with a search for lower electronic states, 7 runs (105 to 141 atoms): 45 to 123 s each on 16 vCPUs (AMD EPYC, Intel Xeon).", "HSE06-D3(BJ) single point, with a search for lower electronic states (105 atoms): 17 s on one H200.", "ωB97M-V single point, with a search for lower electronic states (105 atoms): 54 s on one H200.", "HSE06-D3(BJ) single point, with a search for lower electronic states, 6 runs (111 to 141 atoms): 390 to 1,202 s each on 16 vCPUs (AMD EPYC, Intel Xeon).", "ωB97M-V single point, with a search for lower electronic states, 6 runs (111 to 141 atoms): 1,539 to 3,115 s each on 16 vCPUs (AMD EPYC, Intel Xeon).", "rev-vdW-DF2 single point of a molecule in the DFT code, with a search for lower electronic states, 2 runs (3 to 9 atoms): 14 s each on 8 vCPUs (AMD EPYC).", "optB88-vdW single point of a molecule in the DFT code, with a search for lower electronic states, 2 runs (3 to 9 atoms): 14 s each on 8 vCPUs (AMD EPYC).", "HSE06-D3(BJ) single point of a molecule in the DFT code, with a search for lower electronic states, 2 runs (3 to 9 atoms): 14 to 16 s each on 8 vCPUs (AMD EPYC).", "ωB97M-V single point of a molecule in the DFT code, with a search for lower electronic states, 2 runs (3 to 9 atoms): 41 to 44 s each on 8 vCPUs (AMD EPYC)."]}